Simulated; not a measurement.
{"formula": "CaRu4P3", "space_group": "P4/mmm", "property": "electric field gradients and quadrupole couplings", "method": {"name": "r²SCAN", "program": "dft", "known_error": "In our tests on 74 crystals, 83 quadrupole couplings of various elements lay typically 10% from the measured ones, and within 25% four times in five, though small ones can be far off."}, "notes": ["The gradients are for atoms at rest. Vzz is the tensor's principal value of largest size. A coupling is the size of eQVzz/h, for the isotope's tabulated quadrupole moment Q (Stone, IAEA, INDC(NDS)-0833, 2021). A site's number counts its element's sites in the structure's order."], "caution": "Some of these results are doubtful; see the notes after them.", "structure": {"cell": {"a": 3.981, "c": 7.761}, "sites": [["Ca", "1a", 0, 0, 0], ["Ru", "4i", 0, 0.5, 0.3213], ["P", "1b", 0, 0, 0.5], ["P", "2h", 0.5, 0.5, 0.1771]], "relaxed_in": "r²SCAN", "starting_structure": "a calculated one from the Alexandria database"}, "values": {"sites": {"Ca": {"Vzz_1e21_V_per_m2": -2.34, "asymmetry": 0.0, "Vzz_axis": "along c", "isotope": "43Ca", "quadrupole_coupling_size_MHz": 2.31, "highest_NQR_line_MHz": 0.496}, "Ru": {"Vzz_1e21_V_per_m2": 2.6, "asymmetry": 0.45, "isotope": "101Ru", "quadrupole_coupling_size_MHz": 29.0, "highest_NQR_line_MHz": 8.38}, "P1": {"Vzz_1e21_V_per_m2": -0.12, "asymmetry": 0.0}, "P2": {"Vzz_1e21_V_per_m2": 4.01, "asymmetry": 0.0}}}, "ground_state": {"method": "r²SCAN", "program": "dft", "energy_above_hull_meV_per_atom": 67, "magnetic_order": "none"}, "notes_on_the_results": {"notes": ["At Ru, P1 and P2, a coarser mesh of k-points may change the gradient by up to a quarter, or by 0.04 × 10²¹ V/m² where it is small."]}, "run_times": {"this_property": ["r²SCAN single point with electric field gradients (8 atoms, 3,150 k-points): 12 s on 16 vCPUs (AMD EPYC).", "r²SCAN single point with electric field gradients (8 atoms, 1,536 k-points): 24 s on 4 vCPUs (AMD EPYC).", "Together these used 4.8 vCPU-minutes."]}}